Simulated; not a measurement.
{"formula": "CsCu3S2", "space_group": "P-3m1", "property": "electronic permittivity and Born charges", "method": {"name": "HSE06 perturbation theory, with the ions held, on the structure from r²SCAN+rVV10", "program": "dft", "known_error": "In our tests of HSE06 on 19 crystals without moments, the electronic permittivity was typically 2% from the measured one, and at worst 35% too low."}, "notes": ["The indices and the reflectance, at normal incidence, hold well below the gap and above the vibrations, and the polarisability is by Clausius and Mossotti's relation. A single permittivity is a mean over directions, and the single index and the reflectance follow from the mean electronic permittivity. The principal indices are listed lowest first, and the birefringence is their spread.", "Tensors have x along a and y in the plane of a and b, and a Born tensor is that of the atom at its site's listed position, with a row for each direction of the field.", "The structure's stability wasn't tested in HSE06.", "The remaining notes are on the crystal's structure and ground state.", "r²SCAN+rVV10 puts Cu's and Ag's filled d levels too high, so such a compound's gap is typically 0.6 to 1.1 eV too narrow, and can close."], "values": {"electronic_permittivity": 4.25, "refractive_index": 2.06, "principal_refractive_indices": [1.841, 2.165, 2.165], "birefringence": 0.324, "reflectance_below_the_gap": 0.12, "electronic_polarisability_Å3_per_formula_unit": 19.5, "electronic_permittivity_tensor": [[4.69, 0, 0], [0, 4.69, 0], [0, 0, 3.39]], "born_charges_e": [{"site": "Cs", "mean": 1.37, "tensor": [[1.28, 0, 0], [0, 1.28, 0], [0, 0, 1.53]]}, {"site": "Cu", "mean": 0.35, "tensor": [[0.1, 0, 0], [0, 0.74, 0.39], [0, 0.24, 0.21]]}, {"site": "S", "mean": -1.21, "tensor": [[-1.27, 0, 0], [0, -1.27, 0], [0, 0, -1.09]]}]}, "structure": {"cell": {"a": 5.278, "c": 6.517}, "sites": [["Cs", "1a", 0, 0, 0], ["Cu", "3f", 0.5, 0, 0.5], ["S", "2d", "1/3", "2/3", 0.2657]], "relaxed_in": "r²SCAN+rVV10", "starting_structure": "a calculated one from the Materials Project"}, "ground_state": {"method": "r²SCAN+rVV10", "program": "dft", "energy_above_hull_meV_per_atom": 15, "magnetic_order": "none"}, "run_times": {"this_property": ["HSE06 single point (6 atoms, 36 k-points): 8 s on 16 vCPUs (AMD EPYC).", "HSE06 DFPT permittivity and Born charges with their ground state (6 atoms, 36 k-points, further k-points of its own for the field's response): 56 s on 16 vCPUs (AMD EPYC).", "Together these used 17 vCPU-minutes."]}}